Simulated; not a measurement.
{"formula": "NbOCl2", "space_group": "C2", "property": "band gap", "method": {"name": "HSE06, without phonons or spin–orbit coupling, but for the values that name the coupling", "program": "dft", "known_error": "We have no test on such crystals, and in our tests on other compounds of early transition metals HSE06 was usually wider than the measured gap, mostly an edge of absorption, by 0.4 to 1.0 eV."}, "notes": ["HSE06's band edges were sought on its k-mesh, at points where the ground state's bands lie at or near their edges, and where its own levels pointed to a narrower gap. So a place that symmetry doesn't fix is usually taken from those bands, and is only rough.", "Coordinates of k are in the reciprocal axes of the conventional cell."], "structure": {"cell": {"a": 12.893, "b": 3.873, "c": 6.698, "beta": 105.65}, "sites": [["Nb", "4c", 0.0003, 0, 0.2811], ["O", "4c", 0.0012, 0.4674, 0.2726], ["Cl", "4c", 0.1353, 0.9561, 0.0691], ["Cl", "4c", 0.1564, 0.9621, 0.5827]], "relaxed_in": "r²SCAN+rVV10", "starting_structure": "a calculated one from the Materials Project"}, "values": {"band_gap_eV": 1.85, "gap_type": "indirect", "valence_top_at": "near k = (1.06, 0.4, −0.24)", "conduction_bottom_at": "zone-boundary point k = (1, 0, −0.5)", "least_direct_gap_eV": 1.93, "least_direct_gap_at": "zone-boundary point k = (1, 0, −0.5)", "band_gap_with_spin_orbit_eV": 1.85}, "ground_state": {"method": "r²SCAN+rVV10", "program": "dft", "energy_above_hull_meV_per_atom": 0, "band_gap_eV": 1.1, "magnetic_order": "none"}, "notes_on_the_results": {"notes": ["Spin–orbit coupling doesn't change the gap in r²SCAN on this structure, and so is taken not to change HSE06's."]}, "run_times": {"this_property": ["HSE06 single point with band energies (8 atoms, 108 k-points, bands at 5 k-points): 45 s on 16 vCPUs (Intel Xeon).", "r²SCAN single point (8 atoms, 72 k-points): 6 s on 4 vCPUs (Intel Xeon 6975P-C).", "r²SCAN single point (8 atoms, 240 k-points): 6 s on 16 vCPUs (Intel Xeon).", "r²SCAN single point with band energies (8 atoms, 72 k-points, bands at 138 k-points): 19 s on 4 vCPUs (Intel Xeon 6975P-C).", "r²SCAN single point with band energies (8 atoms, 72 k-points, bands at 38 k-points): 6 s on 16 vCPUs (AMD EPYC).", "r²SCAN+SOC single point with band energies (8 atoms, 72 k-points, with a search for the band edges over many further k-points): 29 s on 16 vCPUs (Intel Xeon).", "Together these used 25 vCPU-minutes.", "Of these, the runs added for a study of the band edges with spin–orbit coupling (methods run: r²SCAN, r²SCAN+SOC) used 13 vCPU-minutes.", "A calculation may also rest on runs that weren't added for it."]}}